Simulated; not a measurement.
{"formula": "LaB2O4Cl", "space_group": "P-1", "property": "Bader charges", "method": {"name": "r²SCAN, with Bader's analysis of the density", "program": "our DFT code", "known_error": "In our tests on over 100 crystals, our DFT code's and VASP's mean charges of an element differed by 0.01 e in the median, and by about 0.3 e at most, in perchlorates, where our DFT code's match a calculation with all the electrons."}, "notes": ["Sites are numbered by element in the order of the structure's list, and are given only where an element's atoms differ by 0.05 e or more.", "A Bader charge is not an oxidation state: in a salt it's usually smaller, and in an alloy it also counts how the atoms share the space.", "Our own script averages the atoms' charges, and gives any maximum of the density on a bond between two like atoms of a non-metal or metalloid to those atoms.", "The remaining notes are on the crystal's structure and ground state.", "The gap in r²SCAN is typically 20 to 30% too narrow, by our tests."], "structure": {"cell": {"a": 4.238, "b": 6.629, "c": 8.203, "alpha": 82.04, "beta": 89.29, "gamma": 72.12}, "sites": [["La", "2i", 0.2137, 0.0321, 0.2219], ["B", "2i", 0.1662, 0.3502, 0.8539], ["B", "2i", 0.4368, 0.4378, 0.1919], ["O", "2i", 0.0992, 0.4649, 0.1756], ["O", "2i", 0.1617, 0.1547, 0.9201], ["O", "2i", 0.366, 0.7626, 0.7926], ["O", "2i", 0.4773, 0.3752, 0.8199], ["Cl", "2i", 0.1479, 0.2028, 0.543]], "relaxed_in": "r²SCAN", "starting_structure": "a measured one from the Crystallography Open Database"}, "values": {"mean_charges_e": {"La": 2.27, "B": 2.43, "O": -1.6, "Cl": -0.75}, "charges_of_unlike_sites_e": {"O1": -1.64, "O2": -1.56, "O3": -1.54, "O4": -1.64}, "mean_basin_volumes_Å3": {"La": 18.3, "B": 1.5, "O": 14.2, "Cl": 29.4}}, "ground_state": {"method": "r²SCAN", "program": "our DFT code", "energy_above_hull_meV_per_atom": 0, "magnetic_order": "none"}, "run_times": {"this_property": ["Our DFT code, r²SCAN single point with Bader charges (16 atoms, 180 k-points): 11 s on 16 vCPUs (AMD EPYC)."]}}